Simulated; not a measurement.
{"formula": "Li2PtF6", "space_group": "P4_2/mnm", "property": "Seebeck coefficient against doping and temperature", "of": {"carriers": "electrons"}, "method": {"name": "Boltzmann equation at a constant relaxation time, on HSE06's bands with spin–orbit coupling, as our own script fitted them to its levels and r²SCAN's", "program": "The DFT code and BoltzTraP2 26.3.1", "known_error": "In our only tests with gaps over 1 eV in r²SCAN, on three oxides and TiCoSb, whose gaps reach 2.2 eV, it fell short of all 14 measured coefficients, typically by a third. Our checks add no k-points between the lines that a note describes, so a value can occasionally be off by several times what they show, above all where many bands cross near an edge, as in a supercell."}, "notes": ["Each mass is that of one parabolic band with as many electrons and the same conductivity or Seebeck coefficient.", "While one sign of carrier conducts, the coefficient depends on how the relaxation time changes with energy, and not on its length. The second set of values has scattering in proportion to the density of states, which in doped crystals missed measurements by more, nearly always falling short, and sometimes had the wrong sign.", "Doping only moves the Fermi level in the static crystal's bands, which is crude at 10²¹ per cm³. Phonon drag and polarons are left out, and whether the crystal can be so doped or so heated isn't calculated.", "The remaining notes are on the crystal's structure and ground state.", "In our tests on compounds of Rh, Ir, Pd, Pt or Au with oxygen or a halogen, the gap in r²SCAN was typically 30 to 50% narrower than HSE06's, which may itself be too wide.", "With spin–orbit coupling a gap in r²SCAN is usually too narrow, so it needn't be nearer the real one than the gap without."], "caution": "Some of these results are doubtful; see the notes after them.", "structure": {"cell": {"a": 4.624, "c": 9.117}, "sites": [["Li", "4e", 0, 0, 0.3366], ["Pt", "2a", 0, 0, 0], ["F", "4f", 0.2973, 0.2973, 0], ["F", "8j", 0.3063, 0.3063, 0.3379]], "relaxed_in": "r²SCAN", "starting_structure": "a calculated one from the Materials Project"}, "values": {"net_doping_per_cm3": [1e+18, 1e+19, 1e+20, 1e+21], "seebeck_coefficient_microvolt_per_K": {"300 K": [-779, -580, -382, -182], "600 K": [-818, -619, -421, -220], "900 K": [-846, -648, -450, -250]}, "seebeck_coefficient_with_scattering_by_density_of_states_microvolt_per_K": {"300 K": [-777, -579, -381, -185], "600 K": [-820, -621, -423, -222], "900 K": [-848, -650, -451, -252]}, "seebeck_coefficient_by_axis_microvolt_per_K": {"a": {"300 K": [-779, -580, -382, -182], "600 K": [-817, -619, -420, -220], "900 K": [-846, -648, -449, -250]}, "c": {"300 K": [null, null, null, null], "600 K": [null, null, null, null], "900 K": [null, null, null, null]}}, "conductivity_over_relaxation_time_1e18_per_ohm_m_s": {"300 K": [0.011, 0.11, 1.1, 11], "600 K": [0.0082, 0.082, 0.82, 7.8], "900 K": [0.0058, 0.058, 0.58, 5.5]}, "conductivity_over_relaxation_time_by_axis_1e18_per_ohm_m_s": {"a": {"300 K": [0.016, 0.16, 1.6, 16], "600 K": [0.012, 0.12, 1.2, 12], "900 K": [0.0087, 0.087, 0.87, 8.2]}, "c": {"300 K": [null, null, null, null], "600 K": [null, null, null, null], "900 K": [null, null, null, null]}}, "fermi_level_above_the_conduction_band_bottom_eV": {"300 K": [-0.18, -0.12, -0.06, 0.0], "600 K": [-0.41, -0.29, -0.17, -0.04], "900 K": [-0.66, -0.48, -0.3, -0.11]}, "conductivity_mass_in_electron_masses": {"300 K": [2.6, 2.6, 2.6, 2.7], "600 K": [3.4, 3.4, 3.4, 3.6], "900 K": [4.8, 4.8, 4.9, 5.1]}, "seebeck_mass_in_electron_masses": {"300 K": [9.1, 9.1, 9.0, 8.2], "600 K": [6.2, 6.2, 6.1, 5.7], "900 K": [5.1, 5.1, 5.1, 4.9]}, "highest_power_factor_over_relaxation_time_1e10_W_per_m_K2_s": {"300 K": 35, "600 K": 38, "900 K": 34}, "doping_at_that_power_factor_per_cm3": {"300 K": 1e+21, "600 K": 1e+21, "900 K": 1e+21}, "seebeck_coefficient_at_that_power_factor_microvolt_per_K": {"300 K": -182, "600 K": -220, "900 K": -250}, "gap_of_these_bands_eV": 4.65}, "ground_state": {"method": "r²SCAN", "program": "dft", "energy_above_hull_meV_per_atom": 0, "magnetic_order": "none"}, "notes_on_the_results": {"notes": ["The bands are r²SCAN's, corrected by a fit to HSE06's own levels at 38 k-points. Near the edges the fit misses a point that is left out of it by about 1 meV, on average.", "The bands have a gap of 4.65 eV, against a gap of 2.93 eV in r²SCAN with spin–orbit coupling.", "Within 0.3 eV of their bottom, the conduction bands have minima at M (one valley, shared by 2 bands), at Γ (one valley, 0.04 eV higher), at Z (one valley, 0.07 eV higher), at A (one valley, shared by 2 bands, 0.22 eV higher) and further off at other points. Valleys with a barrier of under 15 meV between them count as one. Where two bands cross, the interpolation can make the crossing look like a valley.", "The sums count the calculated bands' states within 1.2 eV of the band edges, with BoltzTraP2's limit on the Fermi function's argument (fd._FD_XMAX) set to 60. For the second set, our script finds the mean squared velocity at each energy in bins of 0.005 meV, on up to eight randomly shifted k-meshes.", "BoltzTraP2 interpolated the bands from 819 k-points that symmetry leaves distinct, and misses further points near the edges by about 1 meV. The crystal's lattice planes lie up to 9.1 Å apart, so each k-point near a band edge was put on a line of 16 across the zone, at right angles to those planes. As a check, the sums were repeated with lines of half as many, and with a Fourier series that is smoother from one line to the next, each time with other random shifts. That changes the given tables of Seebeck coefficients and conductivities by 1% or less, with a coefficient's size taken as at least 86 μV/K and at most 500. Any that it changes by over 5%, or doesn't give, is null, as is an axis's coefficient wherever its conductivity is. So is any mass or power factor that rests on one, or itself changes by over 10%, or whose best doping isn't settled. The values along an axis are null wherever it conducts under 2% as well as the best, since the fit's errors of a few meV can exceed the bands' own dispersion along it.", "The values without an axis are for grains of all orientations side by side. It can conduct under 5% as well along c as it does at best, so the coefficient there is of little use.", "The highest power factor is sought among the dopings of 10¹⁷ to 10²¹ per cm³ that give the coefficient the carriers' own sign, and leave the Fermi level within 0.5 eV of the gap. At 300, 600 and 900 K it is still rising at one of those limits.", "The remaining notes are on the crystal's structure and ground state.", "The crystal's relaxation began in space group P2_1/c with 18 atoms in the primitive cell, and ended within 0.03 Å of the higher symmetry of space group P4_2/mnm."]}, "run_times": {"this_property": ["r²SCAN+SOC single point with band energies, 6 runs (18 atoms, 48 k-points): from 7 s (bands at 8 k-points) to 45 s (bands at 75 k-points) on 16 vCPUs, summing to 2.2 min.", "Gaussian-process model of a hybrid's correction to the bands, 3 runs: 1 to 2 s each on 4 vCPUs (AMD EPYC), summing to 5 s.", "HSE06+SOC single point with band energies, 2 runs (18 atoms, 18 k-points, light settings): 42 s (bands at 12 k-points) and 60 s (bands at 18 k-points) on 16 vCPUs (AMD EPYC).", "r²SCAN+SOC single point with band energies, 6 runs (18 atoms, 48 k-points): from 52 s (bands at 97 k-points) to 2.9 min (bands at 98 k-points) on 16 vCPUs (Intel Xeon), summing to 7.7 min.", "BoltzTraP2, band interpolation and Boltzmann transport, 3 runs (18 atoms, 10 bands): from 19 s (447 irreducible k-points) to 27 s (819 irreducible k-points) on 4 vCPUs (Intel Xeon), summing to 73 s.", "BoltzTraP2, band interpolation and search for valleys (18 atoms, 10 bands, 239 irreducible k-points): 4 s on 4 vCPUs (Intel Xeon).", "Together these used 3.2 vCPU-hours."]}}